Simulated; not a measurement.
{"material": "P4/nmm LaOCl(001) on Fm-3m Ag(100)", "what": "A dielectric film's permittivity, and the inverse capacitance of its ideal interface, calculated in r²SCAN+rVV10", "check_against_measurements": "The interface capacitance from this method failed its check against measurements, so it is only an ideal, abrupt interface's and shouldn't be taken for a real device's. On six measured capacitors it did worse than guessing, being about 60 m²/F too low for two of amorphous Al₂O₃, for which sapphire stood in, and from 7 too low to 9 too high for the others. The permittivities were far better than guessing, but also missed the bars that were set beforehand: the static one through a few crystals with soft modes, and the electronic one narrowly.", "cell": {"method": "Both lattices are from r²SCAN+rVV10 in VASP, and the electrode is strained to fit the film. This is the pair's smallest fit, whose faces needn't be those that would grow. The learned potential PET-MAD, with D3's dispersion, relaxed 32 placings and chose the endings and how the two lie. r²SCAN+rVV10 in our DFT code then relaxed the stack to 0.01 eV/Å, within any symmetry that it nearly had, and with the electrode's last 3 Å held where that potential left it. The DFT runs have no spin. It wasn't searched for unstable modes, and nothing tests whether the two would react.", "film": {"bulk_lattice_lengths_A": [4.099, 4.099, 6.889], "atoms": 30, "thickness_between_outer_atoms_A": 32.8, "plane_at_the_interface_before_relaxing": "1 Cl"}, "electrode": {"bulk_lattice_lengths_A": [4.083, 4.083, 4.083], "atoms": 10, "thickness_between_outer_atoms_A": 8.1, "plane_at_the_interface_before_relaxing": "2 Ag", "strain_in_the_plane": "+0.4% and +0.4%"}, "shortest_distance_across": "3.07 Å, from the electrode's Ag to the film's Cl"}, "definitions": "The permittivity is along the film's normal. For a film of thickness t, 1/C per area is t/(ε ε₀) plus this one interface's inverse capacitance, and a capacitor's other interface adds its own. t counts from where the film would begin if all its atoms had the density of its middle, and each Å by which that plane is moved into the film adds 11.29/ε m²/F. A negative value only means that the film acts thinner than t. The added oxide thickness is the same quantity in Å of SiO₂. The electrode's imperfect screening is included. A small part of that, the Fermi level's rise within its bands, was worked out from its levels outside the program. Here t counts from 1.78 Å above the electrode's highest atom. Our DFT code's own output counts t from the input's dielectric_boundary, midway between the two sides, and lacks that small part, so it prints another value.", "with_relaxed_ions": {"method": "r²SCAN+rVV10, on 6×6 k-points with 0.15 eV of Gaussian smearing. A charged sheet over the film draws in 3×10¹² electrons per cm², and the values come from a straight line through the potential's change in the film. The ions relax in its field, at 0 K, with the film free along its normal and in shear but clamped in its plane. Constant forces cancel those that the first relaxation left.", "program": "Our DFT code (PAW, 500 eV)", "known_error": "The permittivity was a median of 4% from measurements at room temperature, on 39 crystals, but four of the five measured above 30 came out 18 to 110% too high. The inverse capacitance failed its check, and in trials on about 40 stacks a thicker film, a tighter relaxation or an electrode's finer k-mesh moved it by up to 0.8 m²/F, but for one that then fell into another structure.", "errors_from_the_lines_bend_and_any_leak_alone": {"permittivity": 0.03, "inverse_capacitance_m2_per_F": 0.05}, "static_permittivity": 10.6, "inverse_interface_capacitance_m2_per_F": 1.4, "added_oxide_thickness_A": 0.5}, "with_frozen_ions": {"method": "r²SCAN+rVV10, on 6×6 k-points with 0.15 eV of Gaussian smearing. A charged sheet over the film draws in 3×10¹² electrons per cm², and the values come from a straight line through the potential's change in the film. The ions are frozen.", "program": "Our DFT code (PAW, 500 eV)", "known_error": "The permittivity was 5% too high on average, against 36 measured crystals. This inverse capacitance wasn't compared with measurements. A k-mesh twice as fine moved it by up to 0.3 m²/F on ten electrodes. VASP repeated it within 0.5 on five of the six stacks that had a value in both codes.", "errors_from_the_lines_bend_and_any_leak_alone": {"permittivity": 0.002, "inverse_capacitance_m2_per_F": 0.03}, "electronic_permittivity": 3.94, "inverse_interface_capacitance_m2_per_F": 1.5, "added_oxide_thickness_A": 0.5}, "bulk_crystal": {"method": "The dielectric response of the film's bulk crystal in r²SCAN+rVV10, along the film's normal, at 0 K and in a fixed cell", "program": "our DFT code", "known_error": "Against measurements, the electronic value was 5% too high on average (41 crystals). The static one was a median of 5% off (43), but up to 60% too high where a mode is soft, and over three times too high in rutile.", "pressure_at_this_lattice_GPa": 0.2, "static_permittivity": 10.5, "electronic_permittivity": 3.95}, "structure": {"about": "As relaxed above. The first 30 atoms are the film's.", "cell_in_the_plane_A": [[4.099, 0.0], [0.0, 4.099]], "symbols": "Cl La O O La Cl Cl La O O La Cl Cl La O O La Cl Cl La O O La Cl Cl La O O La Cl Ag Ag Ag Ag Ag Ag Ag Ag Ag Ag", "positions_A": "2.06 -0.02 49.57; 0.01 2.03 48.18; 0.01 -0.02 46.96; 2.06 2.03 46.96; 2.06 -0.02 45.75; 0.01 2.03 44.42; 2.06 -0.02 42.60; 0.01 2.03 41.27; 0.01 -0.02 40.06; 2.06 2.03 40.06; 2.06 -0.02 38.84; 0.01 2.03 37.51; 2.06 -0.02 35.69; 0.01 2.03 34.36; 0.01 -0.02 33.15; 2.06 2.03 33.15; 2.06 -0.02 31.93; 0.01 2.03 30.60; 2.06 -0.02 28.78; 0.01 2.03 27.45; 0.01 -0.02 26.23; 2.06 2.03 26.23; 2.06 -0.02 25.02; 0.01 2.03 23.68; 2.06 -0.02 21.87; 4.11 2.03 20.53; 0.01 4.08 19.32; 2.06 2.03 19.32; 2.06 4.08 18.11; 4.11 2.03 16.78; 1.04 1.01 6.00; 1.04 3.06 8.00; 1.03 1.01 10.04; 1.04 3.06 12.09; 1.05 0.99 14.09; 3.09 3.06 6.00; 3.09 1.01 8.00; 3.09 3.06 10.04; 3.09 1.01 12.09; 3.07 3.08 14.09"}, "run_times": ["structure search with the learned potential PET-MAD and D3 (40 atoms): 97 s on 16 vCPUs (AMD EPYC).", "r²SCAN+rVV10 relaxation of the stack in our DFT code (40 atoms): 68 s on 16 vCPUs (AMD EPYC).", "r²SCAN+rVV10 gating of the stack with frozen ions in our DFT code (40 atoms): 218 s on 16 vCPUs (Intel Xeon).", "r²SCAN+rVV10 gating of the stack with relaxed ions in our DFT code (40 atoms): 577 s on 16 vCPUs (AMD EPYC).", "r²SCAN+rVV10 dielectric response of the bulk crystal in our DFT code (6 atoms): 34 s on 16 vCPUs (AMD EPYC)."]}